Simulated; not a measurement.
{"formula": "Ba3LaInO6", "space_group": "R-3c", "property": "surface energy and band edges", "of": {"face": "(1 0 -1 1)", "termination": "half a plane of BaLa, with O at 0.28 Å beneath it as cut"}, "method": {"name": "r²SCAN on a slab, with HSE06 for the band edges that are marked so", "program": "dft", "known_error": "In our tests on ten faces, ionisation energies were on average 0.4 eV off in HSE06 and 0.8 in r²SCAN, and up to 1.1 and 1.7 too low (MgO), and seven faces' affinities 0.3 and 0.4 eV off on average, and up to 0.9 and 1.2; the surface energy is untested."}, "notes": ["The band edges are the crystal's own, and leave out the face's states in the gap.", "The cut leaves half of one plane on each side, and a face that ends in a whole plane can have very different values.", "The cut breaks 18.7 Ba–O (2.69 to 2.97 Å), 5.6 La–O (2.44 Å) and 3.7 In–O (2.22 Å) bonds per nm², for the two new faces together.", "The slab is bare and stoichiometric. A learned potential (PET-OMat) chose its cut and starting positions, from which r²SCAN relaxed it, with its middle held. A reconstruction may have been missed.", "The remaining notes are on the crystal's structure and ground state.", "The gap in r²SCAN is typically 20 to 30% too narrow, by our tests."], "caution": "Some of these results are doubtful; see the notes after them.", "values": {"surface_energy_J_per_m2": 1.1, "ionisation_energy_eV": 3.19, "electron_affinity_eV": -0.44, "ionisation_energy_hse06_eV": 3.8, "electron_affinity_hse06_eV": -0.75, "gap_at_face_eV": 2.36, "empty_surface_states_below_conduction_bottom_eV": 1.28, "tensile_surface_stress_averaged_over_directions_N_per_m": -0.2, "outer_atoms_move_out_from_slab_middle_A": {"La": 0.36, "Ba": -0.06}}, "structure": {"cell": {"a": 10.523, "c": 12.231}, "sites": [["Ba", "18e", 0.3638, 0, 0.25], ["La", "6a", 0, 0, 0.25], ["In", "6b", 0, 0, 0], ["O", "36f", 0.0207, 0.1761, 0.3883]], "relaxed_in": "r²SCAN", "starting_structure": "a guess, made by putting other elements into another crystal's structure, and relaxing or resizing it with learned potentials", "slab": {"atoms": 132, "thickness_A": 21.9, "surface_cell": {"a": 10.17, "b": 10.52, "gamma": 90.0}}}, "ground_state": {"method": "r²SCAN", "program": "dft", "energy_above_hull_meV_per_atom": 0, "magnetic_order": "none"}, "notes_on_the_results": {"notes": ["Relaxing forms new Ba–O bonds of 2.39 Å in place of severed ones.", "It moves O atoms by up to 2.6 Å, so the values are of a face that has rearranged, and may no longer end as it was cut.", "The lowest of the face's empty states lies only 0.83 eV under the vacuum level, and so may reach well outside the face.", "Another cut of this face, which the learned potential puts about as low or lower, wasn't calculated to the end or failed a check."]}, "run_times": {"this_property": ["The learned potential PET-OMat, first guess at the structure, which DFT may not use (22 atoms): 9 s on 4 vCPUs (AMD EPYC).", "The learned potential PET-OMat, screening and relaxations of candidate slabs, 4 runs (at most 128 atoms): from 51 s (1 face) to 4.9 min (12 faces) on 16 vCPUs, summing to 8.8 min.", "r²SCAN relaxation in a fixed cell, 6 runs (cell with vacuum): from 20 s (44 atoms, 6 k-points, 4 steps) to 2.8 min (132 atoms, 4 k-points, 7 steps) on 16 vCPUs, summing to 8.9 min.", "r²SCAN single point, 19 runs: from 18 s (44 atoms, 16 k-points) to 14 min (110 atoms, 36 k-points, cell with vacuum) on 16 vCPUs, summing to 57 min.", "r²SCAN single point, 5 runs: from 15 s (22 atoms, 24 k-points) to 40 s (44 atoms, 4 k-points, cell with vacuum) on 4 vCPUs (Intel Xeon), summing to 2.0 min.", "r²SCAN single point with band energies, 3 runs (cell with vacuum): from 56 s (66 atoms, 6 k-points, bands at 17 k-points) to 5.3 min (132 atoms, 4 k-points, bands at 12 k-points) on 16 vCPUs (Intel Xeon), summing to 10 min.", "r²SCAN single point with band energies (22 atoms, 3×3×3 k-mesh, bands at 1 k-point): 15 s on 4 vCPUs (Intel Xeon).", "HSE06 single point with band energies (22 atoms, 3×3×3 k-mesh, bands at 1 k-point): 40 s on 16 vCPUs (Intel Xeon).", "HSE06 single point, 3 runs (cell with vacuum): from 72 s (44 atoms, 4 k-points) to 5.3 min (88 atoms, 4 k-points) on 16 vCPUs (Intel Xeon), summing to 9.8 min.", "Together these used 26 vCPU-hours.", "These runs were for 7 cuts of its faces together."]}}